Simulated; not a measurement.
{"formula": "Cs2NiMnS4", "space_group": "Fddd", "property": "Bader charges", "method": {"name": "r²SCAN+rVV10, with Bader's analysis of the density", "program": "our DFT code", "known_error": "In our tests on over 100 crystals, our DFT code's and VASP's mean charges of an element differed by 0.01 e in the median, and by about 0.3 e at most, in perchlorates, where our DFT code's match a calculation with all the electrons."}, "notes": ["A Bader charge is not an oxidation state: in a salt it's usually smaller, and in an alloy it also counts how the atoms share the space.", "Our own script averages the atoms' charges, and gives any maximum of the density on a bond between two like atoms of a non-metal or metalloid to those atoms.", "Electrons between the atoms, as in an electride, count as an atom's unless the density has a maximum there.", "The remaining notes are on the crystal's structure and ground state.", "Without a U, r²SCAN+rVV10 can turn an insulating sulfide or selenide with moments into a metal, as r²SCAN did GaV₄S₈ in our tests, though most such metals had no gap in HSE06 either.", "r²SCAN+rVV10 can give a metal moments that are too large, or that the real one lacks, and can choose the wrong order."], "caution": "The crystal's structure or ground state is in some doubt; see the notes after the results.", "values": {"mean_charges_e": {"Cs": 0.82, "Ni": 0.65, "Mn": 1.17, "S": -0.87}, "mean_basin_volumes_Å3": {"Cs": 37.1, "Ni": 12.1, "Mn": 11.0, "S": 32.0}}, "structure": {"origin_choice": 2, "cell": {"a": 5.502, "b": 13.53, "c": 24.192}, "sites": [["Cs", "16g", 0.125, 0.125, 0.3013], ["Ni", "8a", 0.125, 0.125, 0.125], ["Mn", "8b", 0.125, 0.125, 0.625], ["S", "32h", 0.1227, 0.2856, 0.825]], "relaxed_in": "r²SCAN+rVV10", "starting_structure": "a calculated one from the Alexandria database"}, "ground_state": {"method": "r²SCAN+rVV10", "program": "our DFT code", "energy_above_hull_meV_per_atom": 44, "magnetic_order": "antiferromagnetic", "kind_of_order_is_decided_in_this_method": false}, "notes_on_the_results": {"notes": ["The remaining notes are on the crystal's structure and ground state.", "The magnetic order is undecided, since the lowest states are too close to rank with confidence."]}, "run_times": {"this_property": ["Our DFT code, r²SCAN+rVV10 single point with Bader charges (16 atoms, 225 k-points, spin-polarised): 3.4 min on 16 vCPUs (Intel Xeon)."]}}